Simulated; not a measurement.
{"formula": "Bi2AsS2", "space_group": "C2/m", "property": "point defect", "of": {"defect": "O on S's site", "site": ["S", "4i", 0.3317, 0, 0.4211]}, "method": {"name": "HSE06 supercell at one k-point, with the atoms held where r²SCAN+rVV10 left them after a search in PBEsol, and corrected for its size", "program": "VASP 6.6.1, with our DFT code for the band gap and the permittivities, and pydefect 0.10.1 for the correction", "known_error": "This sort of defect wasn't checked systematically, but donors' levels deeper than 0.1 eV were 0.3 eV from measured ones on average, and anion vacancies' 0.5 eV."}, "notes": ["Charges from +2 to −2 were calculated, in a supercell of 50 atoms whose images lie 10.8 Å apart. There, at one mean-value k-point, away from Γ, VASP relaxed 18 defect structures with PBEsol, and then, with r²SCAN+rVV10, the best at each charge that the defect held. A relaxation stops, often at its first step in the second functional, once it is predicted to gain under 4 meV more in the first or 8 meV in the second, and that gain is counted. One that runs out of steps may have up to 50 meV left. The size correction (after Kumagai and Oba) uses a static permittivity of 17 to 65 by axis, from our DFT code's perturbation theory with r²SCAN. That functional gives this crystal a direct gap of only 0.53 eV, so the permittivity is a rough one, from a coarse k-mesh that avoids the points of high symmetry. Of two sites it is on the one that is lowest at a charge of 0, by 0.02 eV in PBEsol. Its other charges were started only there, and on another site its levels may differ.", "An electron that might trap itself beside it wasn't sought. Only the nearest neighbours are listed, so longer bonds may be left out.", "The remaining notes are on the crystal's structure and ground state.", "Without spin–orbit coupling, the gap in r²SCAN+rVV10 of a compound of Pb, Bi or Po can be far wider than the real one, as it is in PbTe and Bi₂Te₃.", "With spin–orbit coupling a gap in r²SCAN+rVV10 is usually too narrow, so it needn't be nearer the real one than the gap without."], "structure": {"cell": {"a": 10.841, "b": 4.057, "c": 12.699, "beta": 112.94}, "sites": [["Bi", "4i", 0.087, 0, 0.3975], ["Bi", "4i", 0.2736, 0, 0.8331], ["As", "4i", 0.1152, 0, 0.0088], ["S", "4i", 0.3317, 0, 0.4211], ["S", "4i", 0.4737, 0, 0.7634]], "relaxed_in": "r²SCAN+rVV10", "starting_structure": "a calculated one, made by putting other elements into a structure from the Materials Project or the Crystallography Open Database and relaxing it with the learned potential PET-OMat"}, "values": {"host_band_gap_eV": 0.68, "stable_charges": [0], "transition_levels": []}, "ground_state": {"method": "r²SCAN+rVV10", "program": "our DFT code", "energy_above_hull_meV_per_atom": 15, "magnetic_order": "none"}, "notes_on_the_results": {"notes": ["VASP then ran HSE06 on two of the defect's structures and on the perfect cell, with the atoms held. Those are the states that were stable in r²SCAN or might become so, and the hybrid hasn't tested any other charge. The valence-band top is the perfect cell's highest level, moved by r²SCAN's step from its k-point to the true top, and the gap of 0.7 eV is HSE06's by our DFT code. Spin–orbit coupling is left out, and may narrow that gap by up to about 1 eV.", "The defect is neutral at every Fermi level, with no level found in the gap. No positive state was found to be stable in the gap. No negative state was found to be stable in the gap (though the crossing (0/−1) lies only 0.29 eV inside the conduction band).", "Counting from the valence-band top, the study from r²SCAN+rVV10's energies, in the same gap, has no level in the gap.", "At a charge of 0, it has 3 Bi at 2.14 to 2.40 Å, where S had 3 Bi at 2.55 to 2.94 Å, and lies 0.8 Å off the site."]}, "run_times": {"this_property": ["Our DFT code, r²SCAN single point, 2 runs (10 atoms): 8 s (36 k-points) and 12 s (180 k-points) on 4 vCPUs (Intel Xeon).", "Our DFT code, r²SCAN single point with band energies, 3 runs (10 atoms): from 14 s (100 k-points, bands at 4 k-points) to 22 s (108 k-points, bands at 39 k-points) on 4 vCPUs, summing to 58 s.", "Our DFT code, HSE06 single point with band energies (10 atoms, 100 k-points, bands at 5 k-points): 4.3 min on 16 vCPUs (AMD EPYC).", "Our DFT code, r²SCAN DFPT permittivity and Born charges with their ground state (10 atoms, 40 k-points): 2.0 min on 16 vCPUs (AMD EPYC).", "Our DFT code, r²SCAN DFPT Γ-point phonons with their ground state (10 atoms, 40 k-points): 7.0 min on 16 vCPUs (AMD EPYC).", "pydefect, finite-size charge corrections, 19 runs: 2 to 5 s each on 4 vCPUs (AMD EPYC), summing to 42 s.", "Its runs, timed or not, include those on the perfect crystal, and the semilocal search for the defect's structures."]}}